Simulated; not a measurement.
{"formula": "WMo3", "space_group": "Cm", "property": "relaxed structure and formation energy", "method": {"name": "r²SCAN", "program": "dft", "known_error": "On alloys and other crystals with few anions or none in our tests, it missed measured formation enthalpies by 0.05 eV per atom and volumes by 1.5% on average. Its competing phases and elements may have used one too. Put on one zero, their energies agreed within 0.13 meV per atom in nine of ten, but about one magnetic run in fifty ended in another state."}, "notes": ["A learned potential took the relaxation's first steps, and DFT finished it. No distortion of lower symmetry was looked for, except any that an order of spins or orbitals brings, so the crystal may be unstable against one.", "The values with spin–orbit coupling rest on a further run, with no atom moved. All the others leave it out.", "The hull is built from a list of measured and predicted phases of these elements, in the same method. Most of those were relaxed by a learned potential and then loosely by DFT, which in a few left the potential's cell as it was.", "In our tests the cohesive energies of 22 transition metals missed by 0.4 eV per atom on average, and a compound carries its elements' errors in proportion.", "The states at the Fermi level are averaged over about 0.1 eV.", "A label such as W1 counts that element's sites, in the structure's order.", "The formation energy is relative to bcc W and bcc Mo."], "caution": "Some of these results are doubtful; see the notes after them.", "structure": {"cell": {"a": 8.927, "b": 8.926, "c": 6.306, "beta": 90}, "sites": [["W", "2a", 0, 0, 0], ["W", "2a", 0.0001, 0, 0.5004], ["W", "2a", 0.2505, 0, 0.2505], ["W", "2a", 0.5005, 0, 0], ["Mo", "2a", 0.2504, 0, 0.7502], ["Mo", "2a", 0.5004, 0, 0.5004], ["Mo", "2a", 0.7501, 0, 0.2505], ["Mo", "2a", 0.7502, 0, 0.7501], ["Mo", "4b", 0.0003, 0.2501, 0.2504], ["Mo", "4b", 0.0003, 0.2502, 0.7501], ["Mo", "4b", 0.2503, 0.2502, 0.0001], ["Mo", "4b", 0.2503, 0.2502, 0.5004]], "relaxed_in": "r²SCAN", "before_relaxation": {"source": "a calculated one from the Alexandria database", "space_group": "Cm", "cell": {"a": 8.972, "b": 8.97, "c": 6.343, "beta": 90.01}, "sites": [["W", "2a", 0, 0, 0], ["W", "2a", 0, 0, 0.5006], ["W", "2a", 0.2506, 0, 0.2506], ["W", "2a", 0.5006, 0, 0], ["Mo", "2a", 0.2505, 0, 0.7501], ["Mo", "2a", 0.5005, 0, 0.5005], ["Mo", "2a", 0.7501, 0, 0.2505], ["Mo", "2a", 0.7502, 0, 0.7501], ["Mo", "4b", 0.0003, 0.2502, 0.2505], ["Mo", "4b", 0.0003, 0.2502, 0.7501], ["Mo", "4b", 0.2503, 0.2502, 0.0001], ["Mo", "4b", 0.2503, 0.2503, 0.5006]]}}, "values": {"formation_energy_eV_per_atom": 0.0, "energy_above_hull_meV_per_atom": 4, "cohesive_energy_eV_per_atom": 6.21, "band_gap_eV": 0.0, "states_at_fermi_level_per_eV_per_atom": 0.47, "unenhanced_sommerfeld_coefficient_mJ_per_K2_per_mol_of_atoms": 1.11, "density_g_per_cm3": 12.47, "volume_Å3_per_atom": 15.7, "magnetic_order": "none", "formation_energy_with_spin_orbit_eV_per_atom": 0.004, "band_gap_with_spin_orbit_eV": 0.0, "states_at_fermi_level_with_spin_orbit_per_eV_per_atom": 0.46, "dimensions_of_bonding": 3, "is_polar": true, "nearest_neighbours_Å": {"Mo–Mo": 2.73, "W–Mo": 2.73}, "neighbours": {"W1 and W2": "11 Mo (7 at 2.73 to 2.74 and 4 at 3.15 to 3.16 Å) and 3 W (1 at 2.74 and 2 at 3.15 to 3.16 Å)", "W3": "11 Mo (5 at 2.73, 3 at 3.15 and 3 at 3.16 Å) and 3 W (1 at 2.73 and 2 at 2.74 Å)", "W4": "13 Mo (7 at 2.73, 3 at 3.15 and 3 at 3.16 Å) and 1 W at 2.73 Å", "Mo1 and Mo5": "9 Mo (5 at 2.73 and 4 at 3.15 to 3.16 Å) and 5 W (3 at 2.73 to 2.74 and 2 at 3.15 to 3.16 Å)", "Mo2 and Mo8": "11 Mo (7 at 2.73 and 4 at 3.15 to 3.16 Å) and 3 W (1 at 2.73 and 2 at 3.15 to 3.16 Å)", "Mo3, Mo4 and Mo6": "11 Mo (5 at 2.73 and 6 at 3.15 to 3.16 Å) and 3 W at 2.73 Å", "Mo7": "9 Mo (7 at 2.73, 1 at 3.15 and 1 at 3.16 Å) and 5 W (1 at 2.73, 2 at 3.15 and 2 at 3.16 Å)"}, "lowest_mixture_of_other_formulas": [{"formula": "WMo", "space_group": "Pm-3m", "share_of_atoms": 0.5, "formation_energy_eV_per_atom": -0.008, "structure_is_from": "OQMD"}, {"formula": "Mo", "share_of_atoms": 0.5}], "energy_above_that_mixture_meV_per_atom": 4}, "notes_on_the_results": {"notes": ["Another structure of this formula, one from OQMD in space group Fm-3m, lies 2 meV per atom below the crystal, which counts as a tie, and has nearly the same volume.", "No lower state came from starting with parallel or opposed spins."]}, "run_times": {"relaxation_and_ground_state": ["The learned potential PET-MAD, first guess at the structure, which DFT may not use (16 atoms): 22 s on 4 vCPUs (AMD EPYC).", "r²SCAN single point, 2 runs (16 atoms): 34 s (36 k-points, spin-polarised) and 35 s (128 k-points, light settings) on 4 vCPUs (AMD EPYC).", "r²SCAN single point, 13 runs (16 atoms): from 23 s to 35 s (both of those: 128 k-points, spin-polarised, light settings) on 16 vCPUs (AMD EPYC), summing to 6.3 min.", "r²SCAN relaxation, 2 runs (16 atoms): 28 s (144 k-points, 5 steps) and 55 s (360 k-points, 4 steps) on 16 vCPUs (AMD EPYC).", "r²SCAN single point with band energies (16 atoms, 200 k-points, bands at 242 k-points): 52 s on 16 vCPUs (AMD EPYC).", "r²SCAN single point with density of states (16 atoms, 80 k-points, 640-point k-mesh for the density of states): 26 s on 16 vCPUs (AMD EPYC).", "r²SCAN+SOC single point with density of states (16 atoms, 80 k-points, 640-point k-mesh for the density of states): 2.4 min on 16 vCPUs (AMD EPYC).", "Together these used 3.1 vCPU-hours."]}}